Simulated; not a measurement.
{"formula": "BaSnSi3O9", "space_group": "P-6c2", "property": "Raman spectrum", "method": {"name": "harmonic modes at Γ, from force constants, Born charges and Raman tensors by perturbation theory in r²SCAN, with Placzek's formula for a powder's areas at 532 nm and 300 K, off resonance", "program": "The DFT code, with our own scripts for the modes, their symmetries and their areas", "known_error": "In our tests on 40 insulators, half of 110 measured Raman lines were met within 1.4%, and nine in ten within 7%; the line of largest area was the one that is measured strongest in 8 of 10 crystals (whose spectra we took from memory), and no efficiency was set against a measured one."}, "notes": ["Strongest means of largest area. Widths aren't calculated, and a narrow line may stand taller.", "Only a few kinds of bond are examined in naming a mode's motion, so it may also stretch others.", "Polar modes are given at their transverse frequencies, with only the Raman area that is scattered within about 15 cm⁻¹ of those. Their longitudinal and oblique waves scatter at other frequencies, and are left out of the lines, the total and the shares.", "The values leave out spin–orbit coupling.", "The remaining notes are on the crystal's structure and ground state.", "The gap in r²SCAN is typically 20 to 30% too narrow, by our tests."], "caution": "Some of these results are doubtful; see the notes after them.", "values": {"lines_allowed_by_symmetry": 34, "strongest_line_cm-1": 526, "strongest_line_percent_of_area": 27, "strongest_line_efficiency_1e-9_per_cm_per_sr": 27, "total_efficiency_1e-9_per_cm_per_sr": 100, "lines": [{"frequency_cm-1": 76, "symmetry": "E″", "area_percent_of_strongest": 5, "kinetic_energy_and_motion": "Ba 85%"}, {"frequency_cm-1": 112, "symmetry": "E′", "area_percent_of_strongest": 6, "kinetic_energy_and_motion": "Ba 70%"}, {"frequency_cm-1": 118, "symmetry": "E″", "area_percent_of_strongest": 1, "kinetic_energy_and_motion": "O 83%; turns Si₃O₉ groups"}, {"frequency_cm-1": 138, "symmetry": "E″", "area_percent_of_strongest": "<1", "kinetic_energy_and_motion": "O 56%, Sn 34%"}, {"frequency_cm-1": 155, "symmetry": "E′", "area_percent_of_strongest": 10, "kinetic_energy_and_motion": "O 62%, Si 38%; shifts Si₃O₉ groups"}, {"frequency_cm-1": 192, "symmetry": "E″", "area_percent_of_strongest": 12, "kinetic_energy_and_motion": "O 49%, Sn 29%, Si 22%"}, {"frequency_cm-1": 203, "symmetry": "E″", "area_percent_of_strongest": 1, "kinetic_energy_and_motion": "O 95%; bends Si₃O₉ groups"}, {"frequency_cm-1": 226, "symmetry": "E″", "area_percent_of_strongest": 3, "kinetic_energy_and_motion": "O 87%"}, {"frequency_cm-1": 227, "symmetry": "E′", "area_percent_of_strongest": 2, "kinetic_energy_and_motion": "Sn 43%, O 39%, Si 18%"}, {"frequency_cm-1": 263, "symmetry": "A1′", "area_percent_of_strongest": 64, "kinetic_energy_and_motion": "O 54%, Si 46%; turns Si₃O₉ groups"}, {"frequency_cm-1": 288, "symmetry": "E′", "area_percent_of_strongest": 1, "kinetic_energy_and_motion": "O 84%, Si 16%; bends Si₃O₉ groups"}, {"frequency_cm-1": 321, "symmetry": "E′", "area_percent_of_strongest": "<1", "kinetic_energy_and_motion": "O 71%, Si 16%; bends Si₃O₉ groups"}, {"frequency_cm-1": 334, "symmetry": "A1′", "area_percent_of_strongest": 12, "kinetic_energy_and_motion": "O 82%, Si 18%; bends Si₃O₉ groups"}, {"frequency_cm-1": 383, "symmetry": "E″", "area_percent_of_strongest": 2, "kinetic_energy_and_motion": "O 86%; bends Si₃O₉ groups"}, {"frequency_cm-1": 390, "symmetry": "E′", "area_percent_of_strongest": 2, "kinetic_energy_and_motion": "O 86%; bends Si₃O₉ groups"}, {"frequency_cm-1": 396, "symmetry": "E″", "area_percent_of_strongest": 12, "kinetic_energy_and_motion": "O 87%; bends Si₃O₉ groups"}, {"frequency_cm-1": 397, "symmetry": "E′", "area_percent_of_strongest": 2, "kinetic_energy_and_motion": "O 78%, Si 21%; bends Si₃O₉ groups"}, {"frequency_cm-1": 441, "symmetry": "E′", "area_percent_of_strongest": "<1", "kinetic_energy_and_motion": "O 74%, Si 25%; bends Si₃O₉ groups"}, {"frequency_cm-1": 467, "symmetry": "E′", "area_percent_of_strongest": 15, "kinetic_energy_and_motion": "O 68%, Si 22%; bends Si₃O₉ groups"}, {"frequency_cm-1": 502, "symmetry": "E″", "area_percent_of_strongest": "<1", "kinetic_energy_and_motion": "O 70%, Si 30%; bends Si₃O₉ groups"}, {"frequency_cm-1": 526, "symmetry": "A1′", "area_percent_of_strongest": 100, "kinetic_energy_and_motion": "O 80%, Si 20%; bends Si₃O₉ groups"}, {"frequency_cm-1": 531, "symmetry": "E″", "area_percent_of_strongest": 3, "kinetic_energy_and_motion": "O 58%, Si 31%; bends Si₃O₉ groups"}, {"frequency_cm-1": 567, "symmetry": "A1′", "area_percent_of_strongest": 74, "kinetic_energy_and_motion": "O 89%; bends Si₃O₉ groups"}, {"frequency_cm-1": 631, "symmetry": "A1′", "area_percent_of_strongest": 13, "kinetic_energy_and_motion": "Si 56%, O 44%; stretches Si–O symmetrically"}, {"frequency_cm-1": 750, "symmetry": "E′", "area_percent_of_strongest": "<1", "kinetic_energy_and_motion": "Si 57%, O 42%; stretches Si–O"}, {"frequency_cm-1": 755, "symmetry": "E′", "area_percent_of_strongest": 1, "kinetic_energy_and_motion": "Si 59%, O 40%; stretches Si–O"}, {"frequency_cm-1": 924, "symmetry": "E′", "area_percent_of_strongest": 1, "kinetic_energy_and_motion": "O 69%, Si 31%; stretches Si–O symmetrically"}, {"frequency_cm-1": 953, "symmetry": "E″", "area_percent_of_strongest": 4, "kinetic_energy_and_motion": "O 60%, Si 40%; stretches Si–O antisymmetrically"}, {"frequency_cm-1": 957, "symmetry": "E′", "area_percent_of_strongest": 2, "kinetic_energy_and_motion": "O 73%, Si 27%; stretches Si–O symmetrically"}, {"frequency_cm-1": 972, "symmetry": "A1′", "area_percent_of_strongest": 2, "kinetic_energy_and_motion": "O 78%, Si 22%; stretches Si–O antisymmetrically"}, {"frequency_cm-1": 994, "symmetry": "E″", "area_percent_of_strongest": 12, "kinetic_energy_and_motion": "O 64%, Si 36%; stretches Si–O antisymmetrically"}, {"frequency_cm-1": 1025, "symmetry": "E′", "area_percent_of_strongest": "<1", "kinetic_energy_and_motion": "O 85%, Si 15%; stretches Si–O"}, {"frequency_cm-1": 1027, "symmetry": "E′", "area_percent_of_strongest": "<1", "kinetic_energy_and_motion": "O 85%; stretches Si–O"}, {"frequency_cm-1": 1045, "symmetry": "A1′", "area_percent_of_strongest": 5, "kinetic_energy_and_motion": "O 73%, Si 27%; stretches Si–O"}], "optical_modes_by_where_symmetry_allows_them": {"Raman": "7A1′ + 12E″", "infrared": "6A2″", "Raman and infrared": "15E′", "neither Raman nor infrared": "5A1″ + 9A2′"}, "mean_electronic_permittivity": 2.75}, "structure": {"cell": {"a": 6.753, "c": 9.888}, "sites": [["Ba", "2a", 0, 0, 0], ["Sn", "2c", "1/3", "2/3", 0], ["Si", "6k", 0.4479, 0.0503, 0.25], ["O", "6k", 0.4173, 0.2774, 0.25], ["O", "12l", 0.0873, 0.41, 0.1144]], "relaxed_in": "r²SCAN", "starting_structure": "a measured one from the Crystallography Open Database"}, "ground_state": {"method": "r²SCAN", "program": "dft", "energy_above_hull_meV_per_atom": 0, "magnetic_order": "none"}, "notes_on_the_results": {"notes": ["The line at 567 cm⁻¹ is 74% as strong as the strongest, so the calculation's error could make them change places.", "In the vibration at 526 cm⁻¹, with the largest move of an atom taken as 0.1 Å, the first-order changes of length include −0.02 to +0.02 Å for Si–O (1.61 to 1.65 Å long), +0.05 Å for Sn–O (2.04 Å long) and −0.09 Å for Ba–O (2.77 Å long).", "For the three strongest lines, the sites with at least 15% of the kinetic energy are: O2 (76%) and Si (20%) in the A1′ line at 526 cm⁻¹; O1 (77%) in the A1′ line at 567 cm⁻¹; Si (46%), O2 (38%) and O1 (16%) in the A1′ line at 263 cm⁻¹. An element's sites are numbered in the structure's order.", "A separate calculation of its harmonic spectrum, by frozen waves, found no imaginary mode at its own wavevectors."]}, "run_times": {"this_property": ["r²SCAN DFPT Γ-point phonons, permittivity and Born charges with their ground state (28 atoms, 48 k-points, further k-points of its own for the field's response): 3.0 min on 4 vCPUs (AMD EPYC 9R45).", "r²SCAN DFPT Raman tensors and χ⁽²⁾ with their ground state (28 atoms, 18 k-points, 48-point k-mesh for the density and further k-points of its own for the field's response): 84 s on 16 vCPUs (AMD EPYC).", "Together these used 34 vCPU-minutes."]}}